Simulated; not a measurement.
{"formula": "BaMn(BO3)2", "space_group": "R-3", "property": "band gap", "method": {"name": "HSE06, without phonons or spin–orbit coupling", "program": "dft", "known_error": "In our tests on 44 magnetic insulators of 3d metals, HSE06 missed the measured gap, mostly an edge of absorption, by 0.7 eV on average, and was usually too wide."}, "notes": ["Whether the gap is direct is judged in the zone of the magnetic cell, which is twice as large as the crystal's primitive cell and folds its bands.", "Excitations within a partly filled d shell can absorb light far below this gap.", "The remaining notes are on the crystal's structure and ground state.", "r²SCAN+U can choose the wrong magnetic order, or give one to a crystal that really has none."], "caution": "The crystal's structure or ground state is in some doubt; see the notes after the results.", "structure": {"cell": {"a": 4.866, "c": 17.244}, "sites": [["Ba", "3a", 0, 0, 0], ["Mn", "3b", 0, 0, 0.5], ["B", "6c", 0, 0, 0.225], ["O", "18f", 0.0217, 0.4296, 0.8975]], "relaxed_in": "r²SCAN+U (U = 1.7 eV on Mn)", "starting_structure": "a calculated one from the Alexandria database"}, "values": {"band_gap_eV": 3.43, "gap_type": "indirect", "least_direct_gap_eV": 3.54, "sizes_of_the_largest_moments_within_atomic_spheres_μB": {"Mn": 2.65}}, "ground_state": {"method": "r²SCAN+U", "program": "dft", "energy_above_hull_meV_per_atom": 21, "band_gap_eV": 2.26, "magnetic_order": "antiferromagnetic", "kind_of_order_is_decided_in_this_method": false}, "notes_on_the_results": {"notes": ["The remaining notes are on the crystal's structure and ground state.", "The magnetic order is undecided, since the lowest states are too close to rank with confidence.", "The gap depends on the order: in r²SCAN+U and on the same k-points, another state, with a net moment of 3.0 μB per formula unit, has a gap that is 0.08 eV narrower."]}, "run_times": {"this_property": ["HSE06 single point with band energies (20 atoms, 49 k-points, bands at 4 k-points, spin-polarised): 41 s on 16 vCPUs (AMD EPYC)."]}}